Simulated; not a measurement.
{"material": "MgAuSn", "space_group": "F-43m (216)", "method": "Plane-wave PAW DFT in our DFT code, on a perfect, fully ordered crystal, which may really be disordered, or stable only at another pressure or temperature. The main method, r²SCAN, relaxed it at 0 K within its space group, and searched its primitive cell for a lower electronic or magnetic state. Its Fermi surface is in r²SCAN, PBEsol, LAK (the meta-GGA of Lebeda, Aschebrock and Kümmel), HSE06 and r²SCAN with spin–orbit coupling, all from that structure and any moments, with no further search. Spin–orbit coupling is left out unless it's named. The interpolated bands were cut into sheets at a row of energies, for a thermal mean at 295 K, and Chambers's formula was summed over the electrons' semiclassical orbits on them, without magnetic breakdown. Except in any section on phonons, the scattering isn't calculated. Every state is assumed to have either the same mean free path λ or the same relaxation time, whose size then cancels from the weak-field Hall coefficient.", "definitions": "The Hall tensor R is that of E = (R B) × J, and is negative for electrons. Its mean is a third of its trace. The Hall density is 1/|eR|, from that mean, and counts the carriers only for a single round pocket. ρλ is the resistivity times an equal path, and its mean is that of the mean conductivity. The Hall mobility is the size of the mean R over the mean resistivity, so in an anisotropic metal it mixes directions. It's left out where the anisotropy is extreme, or puts it above the mobility for every choice of axes. The ballistic conductance is per area of the named plane. x lies along a, y in the plane of a and b, and z at right angles to both.", "tests": "Our tests, as shares of a Hall tensor's largest component (or of 0.5e-10 m³/C, if that is more), for assumed scattering: in the main method, finer meshes and sheets moved about 4,000 metals' tensors at 0 K by a median 0.3%, about one in 100 by over 10%, and the worst by 56%. Our own sum over the triangles stands in for the orbits where the usual sheets failed, where ρλ differs over tenfold between directions, or where the tensors at 0 and 295 K lie very far apart. In PBEsol, VASP with BoltzTraP2 repeated 131 cells of up to 8 atoms within a median 2.5% for equal paths and 5% for equal times, though a tenth were over about 20% off, and the worst 73%. The finer settings moved the mean transverse magnetoresistance at 100 T nm by a median 0.3% of itself and up to 20%, where it's over 0.001%. HSE06's k-mesh is twice as coarse as the others', and neither it nor the phonons' meshes were tested.", "lab_check": "Our Hall coefficients missed their lab check, which was fixed beforehand for equal paths. In 15 nonmagnetic compounds at room temperature, two of them silicides and none an aluminide, the main method's differed from the measured ones by a median 59%, with one sign wrong, and 5 of 14 elements' signs were wrong too. For equal times the compounds' differed by 57%, with no sign wrong. With the phonons' own scattering they differed by 39%, with no sign wrong, in the 14 that gave a value. Most of the measurements are of films or were read off figures, and three doubtful ones were left out. Other studies of three of our worst misses, which we looked for only afterwards, differ from those used by up to tenfold and lie nearer to ours, so these figures may overstate our errors up to twofold.", "with_the_phonons'_scattering": {"method": "The linearised Boltzmann equation was solved at 295 K, at each functional's own 0 K lattice and without spin–orbit coupling, with harmonic phonons and their couplings from density-functional perturbation theory. It leaves out thermal expansion, anharmonicity, defects and all other scattering. The mean free path is ρλ over the resistivity, averaged over three axes.", "by_method": {"r²SCAN": {"Hall_coefficient_1e-10_m3_C": 2.92, "resistivity_uohm_cm": 7.35, "mean_free_path_nm": 16.3, "Hall_mobility_cm2_V_s": 40.0, "cell_lengths_A": [6.439, 6.439, 6.439]}, "PBEsol": {"Hall_coefficient_1e-10_m3_C": 2.8, "resistivity_uohm_cm": 7.23, "mean_free_path_nm": 16.6, "Hall_mobility_cm2_V_s": 39.0, "cell_lengths_A": [6.42, 6.42, 6.42]}, "RPBE": {"Hall_coefficient_1e-10_m3_C": 2.98, "resistivity_uohm_cm": 9.31, "mean_free_path_nm": 13.9, "Hall_mobility_cm2_V_s": 32.0, "cell_lengths_A": [6.579, 6.579, 6.579]}}, "the_resistivity's_lab_check": "This method missed its lab check. At room temperature the main method differed from the measured phonon-limited resistivities of 10 compounds by a factor of 1.6 on average (7 too low). Studies of one compound can differ by 70%. It differed from 16 less certain values, most of which include defects' resistance, by a factor of 1.9 on average (15 too low)."}, "Hall_coefficient_at_295_K_for_assumed_scattering_1e-10_m3_C": {"r²SCAN": {"equal_mean_free_paths": 2.24, "equal_relaxation_times": 2.61}, "PBEsol": {"equal_mean_free_paths": 2.24, "equal_relaxation_times": 2.5}, "LAK": {"equal_mean_free_paths": 2.25, "equal_relaxation_times": 2.66}, "HSE06": {"equal_mean_free_paths": 2.23, "equal_relaxation_times": 2.57}, "r²SCAN with spin–orbit coupling": {"equal_mean_free_paths": 2.57, "equal_relaxation_times": 2.16}}, "its_mean_for_equal_paths": {"sign": "All 5 methods with a value have it positive, though they share that assumption.", "range_across_methods_1e-10_m3_C": 0.34, "as_percent_of_their_mean_size": 15.0}, "from_that_mean": {"r²SCAN": {"sign": "as of holes", "Hall_density_1e22_per_cm3": 2.78, "Hall_density_per_atom": 0.619, "Hall_mobility_for_each_nm_of_path_cm2_V_s": 1.87}, "PBEsol": {"sign": "as of holes", "Hall_density_1e22_per_cm3": 2.79, "Hall_density_per_atom": 0.62, "Hall_mobility_for_each_nm_of_path_cm2_V_s": 1.85}, "LAK": {"sign": "as of holes", "Hall_density_1e22_per_cm3": 2.77, "Hall_density_per_atom": 0.617, "Hall_mobility_for_each_nm_of_path_cm2_V_s": 1.89}, "HSE06": {"sign": "as of holes", "Hall_density_1e22_per_cm3": 2.8, "Hall_density_per_atom": 0.623, "Hall_mobility_for_each_nm_of_path_cm2_V_s": 1.87}, "r²SCAN with spin–orbit coupling": {"sign": "as of holes", "Hall_density_1e22_per_cm3": 2.43, "Hall_density_per_atom": 0.541, "Hall_mobility_for_each_nm_of_path_cm2_V_s": 2.03}}, "by_band_in_r²SCAN_for_equal_paths": {"about": "The bands near the Fermi level, upwards in energy, but for those with next to no part. Two that a screw axis sticks together on a face of the zone count as one.", "bands": [{"percent_of_the_conductivity": 6.5, "part_of_the_mean_Hall_coefficient_1e-10_m3_C": 0.474}, {"percent_of_the_conductivity": 37.9, "part_of_the_mean_Hall_coefficient_1e-10_m3_C": 1.39}, {"percent_of_the_conductivity": 55.6, "part_of_the_mean_Hall_coefficient_1e-10_m3_C": 0.381}]}, "magnetoresistance": {"about": "The rise of the resistivity in a field, in % and to no finer than 0.001, for equal paths. It depends only on the field times the path. A mean is over fields and currents along x, y and z. These values have no lab check.", "transverse_mean": {"r²SCAN": {"100 T nm": 0.74, "1000 T nm": 23.0}, "PBEsol": {"100 T nm": 0.65, "1000 T nm": 23.0}, "LAK": {"100 T nm": 0.85, "1000 T nm": 23.0}, "HSE06": {"100 T nm": 0.76, "1000 T nm": 23.0}, "r²SCAN with spin–orbit coupling": {"100 T nm": 0.63, "1000 T nm": 22.0}}, "longitudinal_mean": {"r²SCAN": {"100 T nm": 0.87, "1000 T nm": 20.0}, "PBEsol": {"100 T nm": 0.72, "1000 T nm": 19.0}, "LAK": {"100 T nm": 1.1, "1000 T nm": 20.0}, "HSE06": {"100 T nm": 0.92, "1000 T nm": 20.0}, "r²SCAN with spin–orbit coupling": {"100 T nm": 0.67, "1000 T nm": 17.0}}}, "Fermi_surface": {"r²SCAN": {"rho_lambda_1e-16_ohm_m2": 12.0, "mean_speed_1e5_m_s": 11.3, "ballistic_conductance_1e15_S_m2": {"(001)": 0.625, "(110)": 0.614, "(111)": 0.637}}, "PBEsol": {"rho_lambda_1e-16_ohm_m2": 12.1, "mean_speed_1e5_m_s": 10.7, "ballistic_conductance_1e15_S_m2": {"(001)": 0.614, "(110)": 0.608, "(111)": 0.631}}, "LAK": {"rho_lambda_1e-16_ohm_m2": 11.9, "mean_speed_1e5_m_s": 11.5, "ballistic_conductance_1e15_S_m2": {"(001)": 0.632, "(110)": 0.617, "(111)": 0.642}}, "HSE06": {"rho_lambda_1e-16_ohm_m2": 11.9, "mean_speed_1e5_m_s": 12.4, "ballistic_conductance_1e15_S_m2": {"(001)": 0.629, "(110)": 0.616, "(111)": 0.641}}, "r²SCAN with spin–orbit coupling": {"rho_lambda_1e-16_ohm_m2": 12.7, "mean_speed_1e5_m_s": 10.5, "ballistic_conductance_1e15_S_m2": {"(001)": 0.582, "(110)": 0.584, "(111)": 0.611}}}, "at_0_K": {"Hall_coefficient_1e-10_m3_C": {"r²SCAN": {"equal_mean_free_paths": 2.24, "equal_relaxation_times": 2.61}}, "largest_change_of_a_component_with_finer_meshes_and_sheets_in_r²SCAN": {"equal_mean_free_paths": {"1e-10_m3_C": 0.002, "percent_of_the_largest_component": 0.1}, "equal_relaxation_times": {"1e-10_m3_C": 0.003, "percent_of_the_largest_component": 0.1}}}, "copper_calculated_likewise": {"Hall_coefficient_at_295_K_1e-10_m3_C": {"with_the_phonons'_scattering": {"r²SCAN": -0.399, "PBEsol": -0.389, "RPBE": -0.477}, "equal_mean_free_paths": {"r²SCAN": -0.357, "PBEsol": -0.358, "LAK": -0.35, "HSE06": -0.375}, "equal_relaxation_times": {"r²SCAN": -0.452, "PBEsol": -0.453, "LAK": -0.444, "HSE06": -0.472}}, "transverse_magnetoresistance_at_100_T_nm_percent": {"r²SCAN": 0.027, "PBEsol": 0.027, "LAK": 0.027, "HSE06": 0.028}}, "structure_in_r²SCAN": {"conventional_cell": {"lengths_A": [6.4395, 6.4395, 6.4395], "angles_deg": [90.0, 90.0, 90.0]}, "primitive_vectors_A": [[0.0, 3.2197, 3.2197], [3.2197, 0.0, 3.2197], [3.2197, 3.2197, 0.0]], "fractional_sites": [["Mg", 0.0, 0.0, 0.0], ["Au", 0.25, 0.25, 0.25], ["Sn", 0.5, 0.5, 0.5]]}, "run_times": ["r²SCAN relaxation of the crystal, with a search for lower electronic states, in our DFT code (3 atoms): 20 s on 32 vCPUs (AMD EPYC).", "r²SCAN Fermi sheets at 295 K, with their orbits in a magnetic field, in our DFT code (3 atoms): 87 s on 16 vCPUs (AMD EPYC).", "r²SCAN Fermi sheets at 0 K, with their orbits in a magnetic field, in our DFT code, 2 runs (3 atoms): 14 to 15 s each on 16 vCPUs (AMD EPYC, Intel Xeon).", "PBEsol Fermi sheets at 295 K, with their orbits in a magnetic field, in our DFT code (3 atoms): 44 s on 16 vCPUs (Intel Xeon).", "LAK Fermi sheets at 295 K, with their orbits in a magnetic field, in our DFT code (3 atoms): 119 s on 16 vCPUs (AMD EPYC 9755).", "HSE06 Fermi sheets at 295 K, with their orbits in a magnetic field, in our DFT code (3 atoms): 109 s on 16 vCPUs (AMD EPYC 9755).", "r²SCAN with spin–orbit coupling Fermi sheets at 295 K, with their orbits in a magnetic field, in our DFT code (3 atoms): 89 s on 16 vCPUs (AMD EPYC).", "r²SCAN phonons and their Hall coefficient, in our DFT code (3 atoms): 450 s on 32 vCPUs (Intel Xeon).", "PBEsol relaxation of the crystal, with a search for lower electronic states, in our DFT code (3 atoms): 35 s on 32 vCPUs (Intel Xeon).", "PBEsol phonons and their Hall coefficient, in our DFT code (3 atoms): 185 s on 32 vCPUs (AMD EPYC).", "RPBE relaxation of the crystal, with a search for lower electronic states, in our DFT code (3 atoms): 27 s on 32 vCPUs (AMD EPYC 9755).", "RPBE phonons and their Hall coefficient, in our DFT code (3 atoms): 272 s on 32 vCPUs (AMD EPYC 9755)."]}